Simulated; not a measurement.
{"material": "Ta(110) on B-ended Ta₂B(001) (CuAl₂ structure)", "family": "metal films on borides", "design": {"metal": "Ta(110)", "substrate": "Ta2B(001):B"}, "interface": "Ta(110) on B-ended Ta₂B(001) (CuAl₂ structure)", "metal_structure": "bcc", "model": "A clean film on a clean face, at 0 K. It is strained to a common cell with at least six of its atoms to a layer, and never to a smaller one or a multiple of that, even where the two lattices match, so it usually meets the face at many different sites. The work of adhesion is the work to part them, or twice the metal's surface energy if that is less. The contact angle follows from it by the Young–Dupré equation.", "method": "r²SCAN+rVV10 with PAW at 450 eV, in the DFT code. The learned potential PET-MAD searched for the face's reconstruction and the film's placing, and DFT relaxed the lowest that it found, with the ceramic's lower half held and the film's outer layers rigid. There is no dipole correction. Each material's crystal and surface energy, and an insulator's band edges, were calculated once beforehand, and aren't among this design's timed runs.", "check_against_measurements": {"summary": "The work of adhesion was compared with published wetting, mostly read at second hand (Samsonov 1973, Passerone 2006 and 2007, and others). Nearly all is of liquid drops, whose works were divided by 0.78, the median ratio of the liquids' measured tensions to the calculated surface energies. On 18 pairs, changes were 1.21 J/m² off, against 1.36 for predicting none. All 18 were calculated to wet fully, though 13 were measured at over 90°, perhaps on oxidised faces. Each value is then twice the metal's surface energy, whatever the substrate. With one disputed pair, Cu on TiB₂, the method is no better than predicting no change. The height is unchecked. Those pairs are all on TiB₂, ZrB₂ and HfB₂, so the other borides are unchecked, as are films of Sb, Bi and compounds.", "properties": {"work of adhesion": {"bar": "missed, with an error in a change of 1.21 J/m² where at most 0.45 was allowed, and 55% of signs right where 80% were needed", "least_change_taken_as_resolved": "1.3 J/m²"}}}, "warnings": ["This face's ending names its highest atoms, or an ionic crystal's highest cation, which needn't make up its whole outer plane."], "work_of_adhesion_J_per_m2": 5.44, "work_to_part_J_per_m2": 5.44, "work_to_part_before_sides_relax_J_per_m2": 5.96, "work_to_part_by_PET_MAD_J_per_m2": 4.93, "given_back_as_sides_relax_J_per_m2": {"film": 0.2, "ceramic": 0.32}, "contact_angle_degrees": 26, "metal_surface_energy_J_per_m2": 2.86, "ceramic_surface_energy_mean_of_both_faces_J_per_m2": 3.34, "first_layer_above_highest_ceramic_atom_angstrom": 1.53, "first_layer_to_nearest_ceramic_atom": {"Ta–Ta": {"least_angstrom": 2.81, "mean_angstrom": 2.94, "film_atoms": 9, "film_atoms_near_the_least": 8, "near_means_within_angstrom": 0.35}, "Ta–B": {"least_angstrom": 2.13, "mean_angstrom": 2.37, "film_atoms": 9, "film_atoms_near_the_least": 7, "near_means_within_angstrom": 0.35}}, "in_the_top_angstrom_of_a_cell_of_the_bare_face": "2 B and 4 Ta", "area_angstrom2": 66.7, "film_principal_strains": [0.0118, -0.0461], "angle_as_laid_between_film_shortest_in_plane_bond_and_face_shortest_repeat_degrees": 26.6, "k_mesh": [3, 3, 1], "crystals": ["Ta₂B is indexed in I4/mcm, with a = 5.775 Å, c = 4.853 Å, as DFT relaxed it. It started from the Crystallography Open Database's entry 1511330, which PET-MAD relaxed first."], "structure_relaxed_by_PET_MAD": {"cell_angstrom": [[5.775, 5.775, 0.0], [-5.775, 5.775, 0.0], [0.0, 0.0, 28.018]], "elements": ["Ta", "Ta", "Ta", "Ta", "Ta", "Ta", "Ta", "Ta", "B", "B", "B", "B", "Ta", "Ta", "Ta", "Ta", "Ta", "Ta", "Ta", "Ta", "B", "B", "B", "B", "Ta", "Ta", "Ta", "Ta", "Ta", "Ta", "Ta", "Ta", "B", "B", "B", "B", "Ta", "Ta", "Ta", "Ta", "Ta", "Ta", "Ta", "Ta", "B", "B", "B", "B", "Ta", "Ta", "Ta", "Ta", "Ta", "Ta", "Ta", "Ta", "Ta", "Ta", "Ta", "Ta", "Ta", "Ta", "Ta", "Ta", "Ta", "Ta", "Ta", "Ta", "Ta", "Ta", "Ta", "Ta", "Ta", "Ta", "Ta", "Ta", "Ta", "Ta", "Ta", "Ta", "Ta", "Ta", "Ta", "Ta"], "positions_angstrom": [[-0.946, 7.709, 5.5], [-0.946, 1.934, 5.5], [0.947, 3.842, 5.5], [0.947, 9.617, 5.5], [-3.841, 6.723, 5.5], [1.934, 6.723, 5.5], [3.841, 4.83, 5.501], [-1.934, 4.83, 5.501], [2.888, 2.888, 6.632], [-2.887, 2.888, 6.632], [0.0, 0.001, 6.638], [0.0, 5.776, 6.638], [1.92, 4.808, 7.89], [-3.855, 4.808, 7.89], [-0.968, 9.631, 7.889], [-0.968, 3.856, 7.889], [-1.92, 6.743, 7.889], [3.855, 6.743, 7.889], [0.968, 1.92, 7.89], [0.968, 7.696, 7.89], [0.0, 0.0, 9.082], [-0.0, 5.775, 9.082], [2.888, 2.888, 9.082], [-2.888, 2.888, 9.082], [-0.945, 7.677, 10.347], [-0.979, 1.922, 10.333], [0.954, 3.879, 10.335], [0.968, 9.625, 10.343], [-3.863, 6.733, 10.321], [1.914, 6.752, 10.363], [3.866, 4.822, 10.342], [-1.928, 4.806, 10.336], [-2.874, 8.668, 11.53], [2.875, 8.66, 11.7], [0.002, 0.003, 11.594], [-0.01, 5.774, 11.692], [1.959, 4.847, 12.828], [-3.891, 4.802, 12.786], [-0.959, 9.65, 12.831], [-0.925, 3.82, 12.709], [-1.97, 6.721, 12.8], [3.906, 6.768, 12.801], [0.995, 1.91, 12.764], [0.949, 7.661, 12.849], [0.029, 0.041, 13.855], [-0.102, 5.725, 13.577], [2.898, 2.901, 13.232], [2.919, 8.697, 13.584], [0.924, 4.903, 15.461], [-0.363, 2.248, 15.286], [4.144, 5.493, 15.436], [-0.775, 7.076, 15.416], [-2.089, 4.454, 15.279], [2.329, 7.471, 15.453], [2.896, 3.031, 15.364], [-4.01, 6.294, 15.381], [0.525, 9.565, 15.32], [2.614, 5.269, 17.828], [1.327, 2.692, 17.764], [0.088, 0.151, 17.784], [0.727, 7.238, 17.804], [-0.57, 4.652, 17.79], [-1.844, 2.066, 17.754], [-1.179, 9.172, 17.761], [-2.452, 6.609, 17.792], [-3.726, 4.039, 17.738], [1.046, 4.98, 20.188], [-0.238, 2.413, 20.188], [4.254, 5.622, 20.188], [-0.879, 6.905, 20.188], [-2.163, 4.338, 20.188], [2.329, 7.547, 20.188], [2.971, 3.055, 20.188], [-4.088, 6.264, 20.188], [0.404, 9.472, 20.188], [2.65, 5.301, 22.518], [1.367, 2.734, 22.518], [0.083, 0.167, 22.518], [0.725, 7.226, 22.518], [-0.558, 4.659, 22.518], [-1.842, 2.092, 22.518], [-1.2, 9.151, 22.518], [-2.484, 6.584, 22.518], [-3.767, 4.018, 22.518]]}, "structure_relaxed_by_DFT": {"cell_angstrom": [[5.775, 5.775, 0.0], [-5.775, 5.775, 0.0], [0.0, 0.0, 28.018]], "elements": ["Ta", "Ta", "Ta", "Ta", "Ta", "Ta", "Ta", "Ta", "B", "B", "B", "B", "Ta", "Ta", "Ta", "Ta", "Ta", "Ta", "Ta", "Ta", "B", "B", "B", "B", "Ta", "Ta", "Ta", "Ta", "Ta", "Ta", "Ta", "Ta", "B", "B", "B", "B", "Ta", "Ta", "Ta", "Ta", "Ta", "Ta", "Ta", "Ta", "B", "B", "B", "B", "Ta", "Ta", "Ta", "Ta", "Ta", "Ta", "Ta", "Ta", "Ta", "Ta", "Ta", "Ta", "Ta", "Ta", "Ta", "Ta", "Ta", "Ta", "Ta", "Ta", "Ta", "Ta", "Ta", "Ta", "Ta", "Ta", "Ta", "Ta", "Ta", "Ta", "Ta", "Ta", "Ta", "Ta", "Ta", "Ta"], "positions_angstrom": [[-0.946, 7.709, 5.5], [-0.946, 1.934, 5.5], [0.947, 3.842, 5.5], [0.947, 9.617, 5.5], [-3.841, 6.723, 5.5], [1.934, 6.723, 5.5], [3.841, 4.83, 5.501], [-1.934, 4.83, 5.501], [2.888, 2.888, 6.632], [-2.887, 2.888, 6.632], [0.0, 0.001, 6.638], [0.0, 5.776, 6.638], [1.92, 4.808, 7.89], [-3.855, 4.808, 7.89], [-0.968, 9.631, 7.889], [-0.968, 3.856, 7.889], [-1.92, 6.743, 7.889], [3.855, 6.743, 7.889], [0.968, 1.92, 7.89], [0.968, 7.696, 7.89], [0.0, 0.0, 9.082], [0.0, 5.775, 9.082], [2.888, 2.888, 9.082], [-2.888, 2.888, 9.082], [-0.939, 7.686, 10.311], [-0.982, 1.918, 10.323], [0.941, 3.87, 10.304], [0.959, 9.632, 10.321], [-3.871, 6.73, 10.306], [1.912, 6.744, 10.335], [3.864, 4.834, 10.32], [-1.929, 4.811, 10.315], [-2.873, 8.675, 11.445], [2.867, 8.658, 11.651], [-0.004, 0.014, 11.586], [-0.022, 5.773, 11.644], [1.945, 4.851, 12.792], [-3.874, 4.816, 12.724], [-0.944, 9.645, 12.788], [-0.948, 3.818, 12.686], [-1.968, 6.732, 12.764], [3.892, 6.773, 12.798], [0.993, 1.922, 12.75], [0.954, 7.656, 12.817], [0.051, 0.025, 13.797], [-0.131, 5.726, 13.587], [2.902, 2.913, 13.166], [2.863, 8.721, 13.596], [0.933, 4.879, 15.416], [-0.372, 2.234, 15.257], [4.19, 5.439, 15.389], [-0.751, 7.089, 15.384], [-2.054, 4.47, 15.214], [2.388, 7.408, 15.412], [2.899, 3.015, 15.298], [-3.98, 6.302, 15.319], [0.656, 9.535, 15.226], [2.647, 5.241, 17.786], [1.358, 2.677, 17.736], [0.135, 0.127, 17.751], [0.781, 7.226, 17.756], [-0.535, 4.647, 17.742], [-1.798, 2.043, 17.739], [-1.132, 9.16, 17.726], [-2.415, 6.608, 17.757], [-3.677, 4.029, 17.698], [1.089, 4.958, 20.104], [-0.194, 2.391, 20.104], [4.298, 5.6, 20.104], [-0.836, 6.883, 20.104], [-2.119, 4.316, 20.104], [2.373, 7.525, 20.104], [3.014, 3.033, 20.104], [-4.044, 6.242, 20.104], [0.448, 9.45, 20.104], [2.694, 5.279, 22.434], [1.41, 2.712, 22.434], [0.127, 0.145, 22.434], [0.768, 7.204, 22.434], [-0.515, 4.637, 22.434], [-1.798, 2.07, 22.434], [-1.157, 9.129, 22.434], [-2.44, 6.562, 22.434], [-3.723, 3.996, 22.434]]}, "notes_on_the_results": {"warnings": ["The ceramic's top, from which the height is taken, is at its highest B, and 0.41 Å above the bare face's. Of the atoms in its outer 1 Å, 3 of 4 B have risen by 0.20 to 0.41 Å and 1 of 4 B has sunk by 0.22 Å. The rest have kept their heights within 0.1 Å."]}, "run_times": ["search of a film's placings with PET-MAD (84 atoms): 66 s on 16 vCPUs (AMD EPYC).", "r²SCAN+rVV10 relaxation of a slab, 5 runs (36 to 84 atoms): 47 to 390 s each on 16 vCPUs (AMD EPYC, Intel Xeon)."]}